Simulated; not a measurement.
{"formula": "ThC", "space_group": "Fm-3m", "property": "relaxed structure and ground state", "method": {"name": "vdW-DF3-opt2", "program": "VASP 6.6.1", "in_general": "The crystal is relaxed with density functional theory in VASP, a plane-wave PAW code, using vdW-DF3-opt2, a nonlocal van der Waals functional, with spin. DFT starts from a learned potential's guess (PET-MAD or PET-OMat) where that lies near the starting structure, and from the starting structure too where the guess goes far. A few collinear magnetic orders are tried wherever a moment survives, and the relaxation keeps the starting symmetry unless such an order lowers it. All this is at 0 K, for perfectly ordered crystals, without zero-point energy, spin–orbit coupling or a Hubbard U. VASP gives the energies, forces and stresses, and our own optimiser moves the atoms and the cell, with the stress corrected for the finite cutoff."}, "notes": ["Thorium has no stable isotope, so this crystal is radioactive."], "values": {"volume_Å3_per_atom": 18.89, "density_g_per_cm3": 10.73, "formation_energy_eV_per_atom": -0.359, "band_gap_eV": 0.0, "magnetic_order": "none"}, "structure": {"cell": {"a": 5.326}, "sites": [["Th", "4a", 0, 0, 0], ["C", "4b", 0.5, 0.5, 0.5]], "relaxed_in": "vdW-DF3-opt2", "starting_structure": "a calculated one from the Materials Project", "before_relaxation": {"space_group": "Fm-3m", "cell": {"a": 5.363}, "sites": [["Th", "4a", 0, 0, 0], ["C", "4b", 0.5, 0.5, 0.5]]}}, "notes_on_the_results": {"notes": ["Relaxed ThC: space group Fm-3m, 2 atoms in the primitive cell, 18.89 Å³ per atom, 10.73 g/cm³", "Neighbours: Th has 6 C at 2.66 Å and 12 Th at 3.77 Å [ThC₆ octahedron]. C has 6 Th at 2.66 Å.", "Formation energy: −0.359 eV per atom, from fcc Th (space group Fm-3m) and graphite (space group P6_3/mmc).", "Magnetism: no moments. No lower state came from starting with parallel spins.", "Band gap (vdW-DF3-opt2): none, so it is a metal. The density of states at the Fermi level, averaged over about 0.1 eV, is 0.51 per eV per atom."]}, "run_times": {"this_calculation": ["VASP, vdW-DF3-opt2 single point, 3 runs (2 atoms, light settings): from 10 s (1,024 k-points) to 21 s (1,024 k-points, spin-polarised) on 16 vCPUs, summing to 45 s.", "The learned potential PET-OMat, finite-difference Hessian to precondition DFT's relaxation, 2 runs (2 atoms): 9 s each on 4 vCPUs (AMD EPYC).", "VASP, vdW-DF3-opt2 relaxation, 2 runs (2 atoms, 3 steps): 26 s (11×11×11 k-mesh) and 61 s (14×14×14 k-mesh) on 16 vCPUs (AMD EPYC).", "VASP, vdW-DF3-opt2 single point with band energies (2 atoms, 11×11×11 k-mesh, bands at 108 k-points): 24 s on 16 vCPUs (AMD EPYC).", "Together these used 43 vCPU-minutes."]}}